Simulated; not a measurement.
{"formula": "Sc8Cu2Zn", "space_group": "C2/m", "property": "Bader charges", "method": {"name": "r²SCAN, with Bader's analysis of the density", "program": "our DFT code", "known_error": "In our tests on over 100 crystals, our DFT code's and VASP's mean charges of an element differed by 0.01 e in the median, and by about 0.3 e at most, in perchlorates, where our DFT code's match a calculation with all the electrons."}, "notes": ["Sites are numbered by element in the order of the structure's list, and are given only where an element's atoms differ by 0.05 e or more.", "A Bader charge is not an oxidation state: in a salt it's usually smaller, and in an alloy it also counts how the atoms share the space.", "Our own script averages the atoms' charges, and gives any maximum of the density on a bond between two like atoms of a non-metal or metalloid to those atoms.", "Electrons between the atoms, as in an electride, count as an atom's unless the density has a maximum there."], "caution": "The crystal's structure or ground state is in some doubt; see the notes after the results.", "values": {"mean_charges_e": {"Sc": 0.74, "Cu": -1.66, "Zn": -2.22}, "charges_of_unlike_sites_e": {"Sc1": 0.81, "Sc2": 0.64, "Sc3": 0.69, "Sc4": 0.84}, "mean_basin_volumes_Å3": {"Sc": 18.2, "Cu": 25.2, "Zn": 30.9}, "electrons_outside_the_atoms_per_formula_unit": 0.41}, "structure": {"cell": {"a": 17.587, "b": 3.276, "c": 8.216, "beta": 103.23}, "sites": [["Sc", "4i", 0.1186, 0, 0.4781], ["Sc", "4i", 0.1952, 0, 0.8528], ["Sc", "4i", 0.3704, 0, 0.8554], ["Sc", "4i", 0.4663, 0, 0.2613], ["Cu", "4i", 0.2544, 0, 0.3763], ["Zn", "2a", 0, 0, 0]], "relaxed_in": "r²SCAN", "starting_structure": "a calculated one from the Alexandria database"}, "ground_state": {"method": "r²SCAN", "program": "our DFT code", "energy_above_hull_meV_per_atom": 89, "magnetic_order": "ferromagnetic", "kind_of_order_is_decided_in_this_method": false}, "notes_on_the_results": {"notes": ["The density has maxima away from the nuclei, whose 0.41 electrons per formula unit belong to no atom.", "The remaining notes are on the crystal's structure and ground state.", "The magnetic order is undecided, since the lowest states are too close to rank with confidence. DFT often gives a metal weak moments that the real one lacks, so this one's may not be real."]}, "run_times": {"this_property": ["Our DFT code, r²SCAN single point with Bader charges (11 atoms, 450 k-points, spin-polarised): 74 s on 16 vCPUs (AMD EPYC)."]}}